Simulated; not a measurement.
{"formula": "Mg(HSeO3)2", "space_group": "P2_1/c", "property": "electric field gradients and quadrupole couplings", "method": {"name": "r²SCAN", "program": "dft", "known_error": "In our tests on 74 crystals, 83 quadrupole couplings of various elements lay typically 10% from the measured ones, and within 25% four times in five, though small ones can be far off."}, "notes": ["The gradients are for atoms at rest. Vzz is the tensor's principal value of largest size. A coupling is the size of eQVzz/h, for the isotope's tabulated quadrupole moment Q (Stone, IAEA, INDC(NDS)-0833, 2021). A site's number counts its element's sites in the structure's order.", "Our tests had no ²H. Where water or a CH₃, NH₃ or NH₄ group turns, a measured coupling is an average, and can be far smaller.", "The remaining notes are on the crystal's structure and ground state.", "The gap in r²SCAN is typically 20 to 30% too narrow, by our tests."], "caution": "Some of these results are doubtful; see the notes after them.", "values": {"sites": {"Mg": {"Vzz_1e21_V_per_m2": 0.93, "asymmetry": 0.65, "Vzz_axis": "at 84° to its shortest bond (to O)", "isotope": "25Mg", "quadrupole_coupling_size_MHz": 4.48, "highest_NQR_line_MHz": 1.26}, "H": {"Vzz_1e21_V_per_m2": 2.52, "asymmetry": 0.15, "isotope": "2H", "quadrupole_coupling_size_MHz": 0.174, "highest_NQR_line_MHz": 0.137}, "Se": {"Vzz_1e21_V_per_m2": -38.8, "asymmetry": 0.49}, "O1": {"Vzz_1e21_V_per_m2": 13.8, "asymmetry": 0.11, "isotope": "17O", "quadrupole_coupling_size_MHz": 8.55, "highest_NQR_line_MHz": 2.56}, "O2": {"Vzz_1e21_V_per_m2": 14.3, "asymmetry": 0.18, "isotope": "17O", "quadrupole_coupling_size_MHz": 8.86, "highest_NQR_line_MHz": 2.64}, "O3": {"Vzz_1e21_V_per_m2": -13.3, "asymmetry": 0.86, "isotope": "17O", "quadrupole_coupling_size_MHz": 8.25, "highest_NQR_line_MHz": 2.23}}}, "structure": {"cell": {"a": 5.575, "b": 5.26, "c": 10.551, "beta": 120.91}, "sites": [["Mg", "2a", 0, 0, 0], ["H", "4e", 0.2965, 0.0394, 0.5273], ["Se", "4e", 0.3226, 0.6825, 0.3349], ["O", "4e", 0.1747, 0.5751, 0.7203], ["O", "4e", 0.2572, 0.7474, 0.4714], ["O", "4e", 0.314, 0.2166, 0.5675]], "relaxed_in": "r²SCAN", "starting_structure": "a measured one from the Crystallography Open Database"}, "ground_state": {"method": "r²SCAN", "program": "dft", "energy_above_hull_meV_per_atom": 0, "magnetic_order": "none"}, "notes_on_the_results": {"notes": ["Where the asymmetry is near 1, Vzz's sign and axis say little."]}, "run_times": {"this_property": ["r²SCAN single point with electric field gradients (22 atoms, 150 k-points): 7 s on 16 vCPUs (AMD EPYC)."]}}